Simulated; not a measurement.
{"property": "XPS core-level shifts at a defect", "host": "orthorhombic Si₂N₂O", "formula": "Si2N2O", "space_group": "Cmc2_1", "defect": "F on a site of O next to N on a site of O", "symbol": "F_O–N_O(0)", "charge": 0, "series": ["Core-level shifts of F in orthorhombic Si₂N₂O", "Core-level shifts of the host's atoms around a guest on a site of O next to N on a site of O in orthorhombic Si₂N₂O"], "method": "Every value is calculated by DFT, and not measured, in the plane-wave PAW program VASP 6.6.1. The cell has 160 sites, on a lattice from r²SCAN in our DFT code, with one mean-value k-point, a cutoff of 410 eV and the PAW files F, N, O and Si_GW. The start is the lowest state of this charge in an earlier search of many sites, shapes and spins, in r²SCAN and HSE06. Its relaxation is in the meta-GGA r²SCAN, as a closed shell. That state's bonds, charges and core levels are used to choose at most three atoms, within 5.5 Å of the defect. On that structure, r²SCAN, the screened hybrid HSE06 and the GGA PBEsol give each one's binding energy as the difference of two total energies (ΔSCF), without and with a whole core hole. Its electron leaves the cell, the valence electrons relax, and the atoms and the other core electrons are held. The hole has no spin, and there is no spin–orbit coupling. Such an energy holds a constant of the PAW file, so only its shift is given, from a reference in the same supercell. Our own code aligns each cell with the perfect one by its far atoms' core levels, and takes out the potential of a charged defect's images, as Kumagai and Oba's point charges (Phys. Rev. B 89, 195205) in the crystal's calculated static permittivity. Bader charges are from critic2, with the smooth valence density summed in the whole density's basins, so they can differ from all-electron ones. The warm-ups start from neutral atoms' density, which in a charged cell draws a harmless warning from VASP's mixer (BRMIX).", "definitions": "A positive shift is to a higher binding energy. It's that between two peaks of one sample, with one Fermi level, in the limit of few defects. A defect that moves the Fermi level also moves all the peaks together, which isn't counted. A charged defect's own potential is counted, with no screening by free carriers or by a nearby defect of the other sign. The initial-state part is from the Kohn–Sham core level in the ground state, and the screening part is the rest, which is negative where the electrons screen the hole better than at the reference. The final state is the one that an SCF with a closed shell reached, and there are no satellites, widths or intensities. Few atoms lie beside a dilute defect, so a shift doesn't show that its peak could be seen. A small v is a vacancy.", "lab_check": "This method missed its lab check, whose mark was a mean miss of 25%. On 36 shifts of a host's atom with one or two known bonds changed, r²SCAN's mean miss was 0.63 eV, or 56% of the measured shifts' mean size (59% in HSE06 and 52% in PBEsol). Of the 34 that were measured at 0.3 eV or more, it gave 33 the right sign and 1 almost no shift, but it gave the smaller shift of Si–H in silicon the wrong sign. All are lines of O, C, Si, Ge or As, so no metal's line was checked, and none was measured at a lone defect in a bulk crystal. They are of the same bond at a surface, at an interface or in a film, where its strain, screening and charge differ. Our shift was too large in 13 of the 14 where our defect was charged (mostly O–H), and too small in 15 of the 22 where it was neutral. On 6 shifts between two forms of a guest, mostly in heavily doped or implanted samples, r²SCAN's mean miss was 2.55 eV (89%), with every sign right. Most of that miss is from two shifts in SiO₂ between forms of opposite charge, which it made about 2.5 times too large.", "known_error": "In our tests in r²SCAN, a cell about twice as large moved 35 shifts at 16 charged defects by a mean 0.02 eV (1.5% of their mean size) and at most 0.08, and 12 shifts at 6 neutral ones by a mean 0.04 eV (6%) and at most 0.15, at a deep defect in silicon. A cutoff of 600 eV with harder PAW files for the light elements moved 20 shifts by a mean 0.01 eV (0.7%). Like atoms' core levels in the perfect cells differ by up to 0.04 eV, and mostly by under 0.01, so a shift of under 0.1 eV means little. Searching 61 defects again, with three times the random moves, found a lower state at 7 of their 183 stable charges (4%).", "notes": ["In our tests on a few gas molecules, the frozen core of this PAW file for Si made Si 2p shifts about 10% larger than all-electron ΔSCF's in PySCF with bonds to F or Cl, and about 20% with bonds to O."], "lines": [{"line": "F 1s", "atom": "F2", "which": "the defect's own F", "neighbours_in_r²SCAN": "2 Si at 1.78 Å", "Bader_charge_in_r²SCAN_e": -0.92, "against": "the line of F_O(+1) in the same crystal", "shift_eV": {"r²SCAN": -0.69, "HSE06": -0.7, "PBEsol": -0.68}, "agreement_between_methods": "The three methods agree on the sign. They span 0.02 eV, or 3% of their mean size.", "parts_in_r²SCAN_eV": {"initial_state": -0.67, "screening": -0.02}, "alignment_and_images_included_in_r²SCAN_eV": -0.55, "reference_sites_in_r²SCAN": [{"neighbours": "2 Si at 1.79 Å", "Bader_charge_e": -0.92}]}, {"line": "N 1s", "atom": "N1", "which": "part of the defect itself, on no site of N's own or sharing one", "neighbours_in_r²SCAN": "2 Si at 1.62 Å", "Bader_charge_in_r²SCAN_e": -2.23, "against": "the line of N in the perfect crystal", "shift_eV": {"r²SCAN": -2.68, "HSE06": -2.75, "PBEsol": -2.6}, "agreement_between_methods": "The three methods agree on the sign. They span 0.15 eV, or 6% of their mean size.", "parts_in_r²SCAN_eV": {"initial_state": -2.39, "screening": -0.29}, "alignment_and_images_included_in_r²SCAN_eV": 0.0, "reference_sites_in_r²SCAN": [{"neighbours": "3 Si at 1.72 to 1.73 Å", "Bader_charge_e": -2.31}]}, {"line": "Si 2p", "atom": "Si3", "which": "the Si whose bonds the defect changes most, or one of several such, which is on or near a site of its own, 1.6 Å from the nearest part of the defect", "neighbours_in_r²SCAN": "4 N at 1.62 to 1.79 Å", "Bader_charge_in_r²SCAN_e": 3.08, "against": "the line of Si in the perfect crystal", "shift_eV": {"r²SCAN": -1.24, "HSE06": -1.24, "PBEsol": -1.17}, "agreement_between_methods": "The three methods agree on the sign. They span 0.07 eV, or 6% of their mean size.", "parts_in_r²SCAN_eV": {"initial_state": -1.09, "screening": -0.15}, "alignment_and_images_included_in_r²SCAN_eV": 0.0, "reference_sites_in_r²SCAN": [{"neighbours": "1 O at 1.63 Å and 3 N at 1.72 to 1.73 Å", "Bader_charge_e": 3.13}]}], "structure_in_r²SCAN": {"shape": "One N lies on a 2-fold site of O, with 2 Si at 1.62 Å. One F lies on a 2-fold site of O, with 2 Si at 1.78 Å. Those two atoms are 3.25 Å apart.", "largest_force_eV_per_Å": 0.03, "triplet_above_the_closed_shell_at_this_structure_and_k_point_eV": 5.4, "nearest_and_most_shifted_atoms": {"columns": "atom, x, y and z (Å from the defect's middle), Bader charge (e), and initial-state shift (eV; F 1s, N 1s and Si 2p) from its own site in the perfect crystal, or for one of the defect's own atoms from its reference", "rows": ["N1 -0.001 -1.183 -1.117 -2.23 -2.39", "F2 0.001 1.183 1.117 -0.92 -0.67", "Si3 -1.521 -0.804 -1.512 +3.08 -1.09", "Si4 1.520 -0.805 -1.513 +3.08 -1.08", "Si5 1.736 0.855 0.863 +3.10 +0.80", "Si6 -1.735 0.855 0.861 +3.10 +0.80", "N7 -2.448 2.162 1.665 -2.30 +0.46", "N8 2.450 2.162 1.667 -2.30 +0.47", "N9 -1.963 -0.613 1.660 -2.30 +0.34", "N10 1.965 -0.613 1.661 -2.30 +0.34", "N11 2.622 -1.971 -0.791 -2.31 -0.36", "N12 -2.624 -1.969 -0.790 -2.31 -0.37", "N13 1.986 0.762 -0.783 -2.30 +0.02", "N14 -1.985 0.763 -0.784 -2.30 +0.02", "N15 -1.955 -0.598 -3.196 -2.31 -0.35", "N16 1.955 -0.599 -3.197 -2.31 -0.35"]}, "references": {"F_O(+1)": "One F lies on a 2-fold site of O, with 2 Si at 1.79 Å."}, "primitive_cell_Å": ["0.0000 0.0000 4.8559", "4.4423 2.7505 0.0000", "-4.4423 2.7505 0.0000"], "supercell_matrix": [[-2, 2, 1], [-2, -2, -1], [0, -2, 1]], "nearest_image_Å": 13.5}, "run_times": ["r²SCAN relaxation in VASP, with core levels and a triplet's single point, 2 runs (160 atoms): 799 to 1,123 s each on 16 vCPUs (AMD EPYC).", "r²SCAN relaxation of the perfect cell in VASP, with core levels (160 atoms): 292 s on 16 vCPUs (AMD EPYC).", "r²SCAN single point in VASP, and its Bader charges in critic2, 3 runs (160 atoms): 263 to 421 s each on 16 vCPUs (AMD EPYC, Intel Xeon).", "r²SCAN single points without a core hole and with each, in VASP, from a semilocal warm-up, 4 runs (160 atoms): 512 to 745 s each on 16 vCPUs (AMD EPYC).", "HSE06 single point without a core hole, in VASP, from a semilocal warm-up, 3 runs (160 atoms): 716 to 838 s each on 16 vCPUs (AMD EPYC).", "HSE06 single point with a core hole, in VASP, from a semilocal warm-up, 6 runs (160 atoms): 675 to 1,041 s each on 16 vCPUs (AMD EPYC).", "PBEsol single points without a core hole and with each, in VASP, from a semilocal warm-up, 4 runs (160 atoms): 149 to 469 s each on 16 vCPUs (AMD EPYC).", "PBEsol single point without a core hole, in VASP, from a semilocal warm-up (160 atoms): 70 s on 16 vCPUs (AMD EPYC)."]}